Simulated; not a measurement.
{"formula": "SrEuTcH6", "space_group": "F-43m", "property": "band gap", "method": {"name": "HSE06, without phonons or spin–orbit coupling", "program": "our DFT code", "known_error": "In our tests on three rock-salt chalcogenides of divalent europium, HSE06's gap was 1 to 1.5 eV narrower than the measured one, and we have no test on its other compounds."}, "notes": ["The least direct gap is taken within one spin.", "With divalent europium this gap depends on the code: VASP's is usually about 0.3 eV narrower than our DFT code's.", "HSE06's band edges were sought on its k-mesh, at points where the ground state's bands lie at or near their edges, and where its own levels pointed to a narrower gap. So a place that symmetry doesn't fix is usually taken from those bands, and is only rough.", "HSE06 with spin–orbit coupling isn't set up here for magnets.", "Coordinates of k are in the reciprocal axes of the conventional cell.", "The remaining notes are on the crystal's structure and ground state.", "r²SCAN can make the volume of a compound of divalent Eu 5% too small.", "r²SCAN puts europium's filled 4f states too high, so the real gap may be much wider than r²SCAN's.", "r²SCAN can choose the wrong magnetic order, or give one to a crystal that really has none."], "caution": "Some of these results are doubtful; see the notes after them.", "structure": {"cell": {"a": 7.552}, "sites": [["Sr", "4a", 0, 0, 0], ["Eu", "4b", 0.5, 0.5, 0.5], ["Tc", "4c", 0.25, 0.25, 0.25], ["H", "24g", 0.0149, 0.25, 0.25]], "relaxed_in": "r²SCAN", "starting_structure": "a calculated one, made by putting other elements into a structure from the Materials Project or the Crystallography Open Database and relaxing it with the learned potential PET-OMat"}, "values": {"band_gap_eV": 1.18, "gap_type": "indirect", "valence_top_at": "near k = (0.67, 0.67, 0)", "conduction_bottom_at": "L", "least_direct_gap_eV": 1.26, "least_direct_gap_at": "L", "band_gap_with_spin_orbit_eV": null}, "ground_state": {"method": "r²SCAN", "program": "our DFT code", "energy_above_hull_meV_per_atom": 0, "band_gap_eV": 0.13, "magnetic_order": "ferromagnetic", "kind_of_order_is_decided_in_this_method": false}, "notes_on_the_results": {"notes": ["Both edges belong to the majority spin.", "HSE06 can hold up moments and open a false gap in a compound of a 4d or 5d metal that is really a metal, as many ruthenates and molybdates are.", "The remaining notes are on the crystal's structure and ground state.", "The magnetic order is undecided, since an order that lay near or below parallel spins in rougher runs has no final run on this structure.", "A distortion to a lower symmetry strains the crystal by up to 0.6% and shifts atoms by up to 0.04 Å, which is averaged out in the structure that is given."]}, "run_times": {"this_property": ["Our DFT code, HSE06 single point with band energies (9 atoms, 4×4×4 k-mesh, bands at 3 k-points, spin-polarised): 19 s on 16 vCPUs (Intel Xeon)."]}}